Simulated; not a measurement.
{"title": "Selective deposition: a molecule's loss from a full layer of OctSH [1-octanethiol] on bare Mo(110), by heat", "notation": "A star marks what is bound to the surface. Where an atom or a bond is called the face's, it may be the layer's.", "scope": "Only a few sorts of loss were searched, and “the by-product” is whatever leaves the layer. The molecule's going back as it came isn't among them. What a scission leaves on the metal wasn't followed further. No other isomer of what leaves was searched.", "series": [{"series": "Selective deposition: a molecule's loss from a layer of OctSH [1-octanethiol] on each surface, by heat", "what_changes": "the surface"}, {"series": "Selective deposition: a molecule's loss from a layer of each inhibitor on bare Mo(110), by heat", "what_changes": "the inhibitor"}], "method": {"slab": "The slab was cut from the bulk crystal, with 4 atomic layers. The lowest 2 are held at the bulk's places. Its pattern was then repeated in a wider cell. It carries a layer of C₈H₁₇S from OctSH, held by S–Mo bonds (OctSH → C₈H₁₇S* + ½ H₂), with 9 in the cell, or 5.9 per nm². Learned potentials proposed that packing, and it's full by our own criterion. For each sort of loss up to three molecules were tried, from the half that the potential finds better held (or the nearest pairs, for a disulfide), and the easiest is given. A weaker one may go sooner, and the last ones later. For this record DFT relaxed all but the 44 held atoms of the slab's 322 (Mo₈₈C₇₂H₁₅₃S₉), in a periodic cell of 12.96 by 13.34 Å at 117° (1.54 nm²) that is 35 Å high.", "dft": "Plane-wave PAW DFT, with a cutoff of 510 eV (around which the plane waves fade out), a 2×2 mesh of k-points shifted from Γ by 0.5 and 0.5 of a step, Gaussian smearing of 0.2 eV and a dipole correction. Each gas is one molecule in a box, at the same cutoff. Structures were converged on r²SCAN+rVV10's own forces, to 0.03 eV/Å unless a doubt says otherwise, by our optimiser, in which a learned potential only chooses the next point. Each energy is then a single point with a search for lower electronic states, magnetic ones included. The values in optB88-vdW, rev-vdW-DF2 and RPBE are such single points on r²SCAN+rVV10's structures, and not those methods' own minima or saddles. RPBE has no dispersion term, so can put a state that dispersion binds, as it does a large adsorbed molecule, far too high.", "search_for_reactions": "The sorts of reaction were chosen by rule, from the molecule's groups and the face's sites. Each was searched with the potential PET-MAD (PET-MAD-S 1.6, learned from r²SCAN without spin), with D3(BJ) added, from many conformers at a few sites of each kind, by climbing from half-made bonds and by driving them. DFT followed the likeliest paths of the likeliest sorts, going by their tops and by how firmly their products are held. A product is its own path's, and a lower one may lie at another site. A saddle has a negative curvature in DFT, and was followed down on both sides. No barrier was searched for between the layer and a path's own start. A lower path, or another reaction altogether, may exist.", "warnings": "The optimiser's points go through the program's interface for dynamics, which can warn of a trajectory's energy whenever the search jumps to an unrelated structure. A real change of electronic state at a given structure shows against its single point, and is then listed as a doubt.", "states": "All of these are r²SCAN+rVV10's, unless a key names another method. An atom's number is its place in the cell, and a bonded neighbour is any atom within about 1.3 times the sum of the covalent radii, which at a saddle can be a mere contact. Energies count from the surface before the step, with any arriving gas far away. An imaginary wavenumber is from DFT's curvature along a direction that the optimiser's model gave, so its size is a lower limit. Atoms' moments are Hirshfeld's. The dipole is the whole cell's, and is positive where its positive end is on top. Lists of vibrations hold the other atoms still, and so can give a smaller imaginary one. Positions are those of the molecule and the atoms that hold it, with the vacuum along +z."}, "known_errors": ["This method's transition states missed our check against measurements: r²SCAN+rVV10 put 18 of 19, mostly of small molecules on silicon and metals, lower against the gas than experiments do, and was off by 0.38 eV on average (76% of their mean size, or 3.7 decades in a rate at 250 °C), and rev-vdW-DF2 by 0.30 eV (59%). A second check judged r²SCAN+rVV10's mean errors by pass marks that we fixed beforehand. Its measurements are mostly of small molecules, and its desorptions mostly of weakly bound ones, near 200 K. The 55 free-energy barriers to desorption from metals were 22% off, mostly too high, which passes, but is no better than guessing one value for all (rev-vdW-DF2 was 30% off, mostly too low, and misses). Without Au and Ag r²SCAN+rVV10's error is 32%, which would miss. The 31 on bare oxides and graphite were 18% off, which passes (rev-vdW-DF2 was 29% off, and misses). The 20 prefactors of desorption were 1.5 decades off, mostly too high, which only just passes, but is no better than guessing one value for all. The 16 free-energy barriers to a first reaction on metals were 26% off, mostly too low, which misses (rev-vdW-DF2 was 26% off, mostly too low, and misses). The 14 free-energy barriers to a layer's decomposition on metals were 51% off, mostly too high, which misses, and is no better than guessing one value for all (rev-vdW-DF2 was 50% off, and misses). The worst was four times too high, in a perfect layer that left its fragments no free site, and 3 more layers gave no value. The 10 chances that a precursor reacts at a collision were 4.2 decades off, too high in 8, which misses, and is no better than guessing one value for all (rev-vdW-DF2 was 4.0 decades off, too high in 8, and misses). About half of those references are our estimates from the dose that saturates a face, whereas the calculation is for its best site. The 12 chances that H₂ or CH₄ reacts at a collision with a metal were 1.6 decades off, too high in 12, which passes (rev-vdW-DF2 was 1.0 decades off, too high in 10, and passes). The 43 full layers' densities were 27% off, which misses. On metals the outcome was right for 42 of 43 molecules that react on heating, and 18 of 27 that leave whole, which misses. Another 5 of its slowest cases hadn't ended. No rate was checked for a precursor of Mo, Ru or Hf, on a native oxide, or for any precursor on a layer.", "Outside the rates, energies are electronic ones, extrapolated to no smearing, with no zero-point, thermal or entropy terms and no spin–orbit coupling. They hold for this slab and coverage, and the slab's size wasn't varied for this case.", "The layer is one small, perfect patch, and its neighbours' rearranging adds noise to every energy. A molecule beside a gap, a step or an earlier loss may go much sooner. One that has made further bonds to the face or to its neighbours, which this layer leaves out, may go much later.", "These are calculated steps on ideal slabs, and no forecast of whether or where a film grows, even where the methods agree. A rule that we built on such steps called 22 of 50 published cases of selective deposition rightly (44%), where always saying “no selectivity” gets 25."], "doubts": ["Some of these results are doubtful; see the notes after them."], "reactions": [{"sort": "S–C scission", "equation": "C₈H₁₇S* → C₈H₁₇* + S*", "reacting_bonds": {"where_the_path's_search_began": "with the C brought to a Mo atom bonded to ten Mo and two S, for the third molecule that was tried", "bonds_to_break": ["S253–C252"], "pairs_that_the_search_drew_together": ["C252–Mo72"]}, "outcome": "Two saddles were found on the path.", "values": [{"quantity": "energy of the highest saddle, from the surface before it", "eV": {"r²SCAN+rVV10": 0.73, "optB88-vdW": 0.67, "rev-vdW-DF2": 0.68, "RPBE": 0.96}, "agreement": "The slab's 3 methods with dispersion agree on the sign, and span 0.06 eV, or 8% of r²SCAN+rVV10's value. RPBE, without dispersion, has the same sign as r²SCAN+rVV10."}, {"quantity": "reaction energy with all the products on the surface, from the surface before it", "eV": {"r²SCAN+rVV10": 0.24, "optB88-vdW": 0.21, "rev-vdW-DF2": 0.18, "RPBE": 0.54}, "agreement": "The slab's 3 methods with dispersion agree on the sign, and span 0.06 eV, or 25% of r²SCAN+rVV10's value. RPBE, without dispersion, has the same sign as r²SCAN+rVV10."}], "states": [{"state": "the path's start", "is": "a minimum", "energy_eV": 0.0, "lengths_Å": {"S253–C252": 1.87, "C252–Mo72": 3.61}}, {"state": "saddle 1", "is": "a saddle", "energy_eV": 0.58, "lengths_Å": {"S253–C252": 2.55, "C252–Mo72": 3.83}, "imaginary_wavenumber_per_cm": 144, "bonded_neighbours_Å": {"Mo72": "S253 2.60, 10 Mo at 2.72 to 3.17", "C252": "H270 1.08, H269 1.08, C251 1.48", "S253": "Mo77 2.38, Mo73 2.42, Mo72 2.60, Mo78 2.88"}, "bader_charges_e": {"Mo72": 0.26, "C252": -0.07, "S253": -0.87}, "moments_muB": {"cell": 0.68, "Mo72": 0.01, "C252": 0.51, "S253": 0.03}, "work_function_eV": 2.76, "dipole_e_Å": 1.77}, {"state": "intermediate 1", "is": "a minimum", "energy_eV": 0.56, "lengths_Å": {"S253–C252": 2.84, "C252–Mo72": 3.89}, "other_bonds_since_the_reactants": "Mo78–S253 formed"}, {"state": "saddle 2", "is": "a saddle", "energy_eV": 0.73, "lengths_Å": {"S253–C252": 2.99, "C252–Mo72": 3.1}, "imaginary_wavenumber_per_cm": 142, "bonded_neighbours_Å": {"Mo72": "10 Mo at 2.66 to 3.25, S253 2.77", "C252": "H269 1.08, H270 1.09, C251 1.50", "S253": "Mo73 2.37, Mo77 2.40, Mo78 2.58, Mo72 2.77"}, "bader_charges_e": {"Mo72": 0.25, "C252": -0.15, "S253": -0.91}, "moments_muB": {"cell": 0.66, "Mo72": -0.06, "C252": 0.45, "S253": 0.02}, "work_function_eV": 2.81, "dipole_e_Å": 1.72, "other_bonds_since_the_reactants": "Mo78–S253 formed"}, {"state": "the path's end", "is": "a minimum", "energy_eV": 0.24, "lengths_Å": {"S253–C252": 2.97, "C252–Mo72": 2.35}, "bonded_neighbours_Å": {"Mo72": "C252 2.35, 10 Mo at 2.61 to 3.39, S253 2.75", "C252": "H270 1.10, H269 1.10, C251 1.53, Mo72 2.35", "S253": "Mo73 2.39, Mo77 2.41, Mo78 2.52, Mo72 2.75"}, "bader_charges_e": {"Mo72": 0.47, "C252": -0.3, "S253": -0.9}, "work_function_eV": 2.87, "dipole_e_Å": 1.67, "other_bonds_since_the_reactants": "Mo78–S253 formed"}], "vibrations_at_its_top": {"method": "r²SCAN+rVV10, harmonic, with imaginary wavenumbers written as negative", "moving_atoms": "CH2Mo", "zero_point_energy_less_the_reactants_eV": -0.08, "wavenumbers_per_cm": [3199, 3105, 1443, 1002, 766, 690, 468, 329, 259, 156, 148, -79]}, "positions_Å": {"saddle 2": "Mo72 1.44 10.75 12.80; Mo73 1.21 8.04 12.58; Mo77 -1.17 10.28 12.57; Mo78 -1.54 7.58 12.72; C251 1.33 10.92 16.69; C252 0.53 11.62 15.63; S253 -0.09 9.01 14.31; H269 0.75 12.67 15.46; H270 -0.52 11.39 15.58", "the path's end": "Mo72 1.36 10.77 12.98; Mo73 1.20 8.07 12.58; Mo77 -1.16 10.26 12.56; Mo78 -1.55 7.57 12.72; C251 1.62 10.92 16.31; C252 0.89 11.59 15.13; S253 -0.18 8.94 14.33; H269 1.04 12.68 15.21; H270 -0.18 11.45 15.27"}}, {"sort": "loss of an alkene", "equation": "C₈H₁₇S* → C₈H₁₆ + SH*", "reacting_bonds": {"where_the_path's_search_began": "with a hydrogen going to an S atom bonded to one C and three Mo, for the third molecule that was tried", "bonds_to_form": ["H268–S253"], "bonds_to_break": ["S253–C252", "C251–H268"]}, "outcome": "Two saddles were found on the path.", "doubts": ["Some of these results are doubtful; see the notes after them."], "values": [{"quantity": "energy of the highest saddle, from the surface before it", "eV": {"r²SCAN+rVV10": 2.05, "optB88-vdW": 1.95, "rev-vdW-DF2": 1.93, "RPBE": 2.03}, "agreement": "The slab's 3 methods with dispersion agree on the sign, and span 0.12 eV, or 6% of r²SCAN+rVV10's value. RPBE, without dispersion, has the same sign as r²SCAN+rVV10."}, {"quantity": "reaction energy with all the products on the surface, from the surface before it", "eV": {"r²SCAN+rVV10": 1.56, "optB88-vdW": 1.49, "rev-vdW-DF2": 1.5, "RPBE": 1.44}, "agreement": "The slab's 3 methods with dispersion agree on the sign, and span 0.07 eV, or 4% of r²SCAN+rVV10's value. RPBE, without dispersion, has the same sign as r²SCAN+rVV10."}, {"quantity": "reaction energy with the by-product in the gas, from the surface before it", "eV": {"r²SCAN+rVV10": 2.36, "optB88-vdW": 2.59, "rev-vdW-DF2": 2.14, "RPBE": -0.88}, "agreement": "The slab's 3 methods with dispersion agree on the sign, and span 0.45 eV, or 19% of r²SCAN+rVV10's value. RPBE, without dispersion, has the opposite sign to r²SCAN+rVV10."}, {"quantity": "desorption energy of the by-product, which includes the surface's relaxation afterwards, with no barrier searched for", "eV": {"r²SCAN+rVV10": 0.8, "optB88-vdW": 1.09, "rev-vdW-DF2": 0.63, "RPBE": -2.32}, "agreement": "The slab's 3 methods with dispersion agree on the sign, and span 0.46 eV, or 58% of r²SCAN+rVV10's value. RPBE, without dispersion, has the opposite sign to r²SCAN+rVV10."}], "states": [{"state": "saddle 2", "is": "a saddle", "energy_eV": 2.05, "lengths_Å": {"H268–S253": 1.61, "S253–C252": 3.27, "C251–H268": 1.4}, "angles_deg": {"C252–S253–H268": 32, "C251–H268–S253": 165}, "imaginary_wavenumber_per_cm": 1265, "bonded_neighbours_Å": {"C251": "H267 1.09, H268 1.40, C252 1.37, C250 1.51", "C252": "H270 1.08, H269 1.08, C251 1.37", "S253": "H268 1.61, Mo73 2.38, Mo77 2.43, Mo72 2.58, Mo78 2.97", "H268": "C251 1.40, S253 1.61"}, "bader_charges_e": {"C251": -0.09, "C252": -0.08, "S253": -0.88, "H268": 0.15}, "work_function_eV": 2.72, "dipole_e_Å": 1.79}, {"state": "the path's end", "is": "a minimum", "energy_eV": 1.56, "lengths_Å": {"H268–S253": 1.38, "S253–C252": 3.2, "C251–H268": 2.92}, "bonded_neighbours_Å": {"C251": "H267 1.09, C252 1.33, C250 1.49", "C252": "H269 1.08, H270 1.09, C251 1.33", "S253": "H268 1.38, Mo73 2.39, Mo77 2.41, Mo78 2.67, Mo72 2.76", "H268": "S253 1.38"}, "bader_charges_e": {"C251": -0.05, "C252": -0.06, "S253": -0.69, "H268": -0.01}, "work_function_eV": 2.65, "dipole_e_Å": 1.85, "other_bonds_since_the_reactants": "Mo78–S253 formed"}, {"state": "the surface after the step", "is": "a minimum", "lengths_Å": {"H268–S253": 1.39}, "bonded_neighbours_Å": {"S253": "H268 1.39, Mo73 2.48, Mo77 2.49, Mo72 2.50", "H268": "S253 1.39"}, "bader_charges_e": {"S253": -0.66, "H268": -0.04}, "work_function_eV": 2.68, "dipole_e_Å": 1.83}], "notes_on_the_results": {"doubts": ["The path's start lies 0.42 eV above the surface before the step. No path up to it was converged, so a higher saddle may lie there."]}}], "rates": {"about": "Rates are by transition-state theory, from each named method's energies on r²SCAN+rVV10's structures, with a value for each temperature. The spread is the range of the methods' logarithms. rev-vdW-DF2 and optB88-vdW are close kin, so their agreement shows little. Gases are ideal, with their translation, rigid rotation, symmetry number and spin. Calculated vibrations are r²SCAN+rVV10's harmonic ones, of the whole molecule and of the surface's light atoms that it engages. A small imaginary one counts as real, and any under 50 cm⁻¹ is raised to that. Estimated vibrations come from a rule of ours, which turns a gas's rigid motions into soft vibrations and is fitted to calculated ones, so their prefactors are only typical ones. On 919 calculated states, most of them outside that fit, it misses the free energy's thermal part by 12% on average (about 13-fold in a rate at 280 °C), and by far more with bulky ligands, so it's shifted to match a like calculated state where there is one. Every site is taken to cover 0.2 nm², to match the calculated one, to ignore its neighbours and to trap each molecule that strikes it while it's empty. Desorption follows from that by detailed balance. “At once” marks a constant over kT/h, about 10¹³ s⁻¹, where this theory fails and no spread is given. A reaction's rate is how fast an unreacted site is converted for good, if that were its only reaction. A product can fall back until its by-product leaves, or until a further step uses it up, which is assumed to take a second. Only the time that a site spends unreacted is counted, so a rate can exceed that step's. A layer's group that leaves as a molecule counts as lost only once it's in the gas. Tunnelling, other conformers and a weakly bound molecule's free gliding are left out, so the spread isn't the whole error. These are single steps on an ideal face, and not rates of growth.", "celsius": [150, 250, 350, 450], "reactions": [{"equation": "C₈H₁₇S* → C₈H₁₇* + S*", "note": "By r²SCAN+rVV10 at 150 °C its product mostly falls back, so its rate rests on the assumed further step, and would be higher if that is quicker, as when its parts move apart on the metal or one of them desorbs.", "vibrations": "calculated and estimated", "over_its_transition_state": {"log10_prefactor_per_second_at_250_C": 13.4, "arrhenius_activation_energy_eV_at_250_C": {"r²SCAN+rVV10": 0.7, "rev-vdW-DF2": 0.65, "optB88-vdW": 0.64}, "log10_rate_constant_per_second": {"r²SCAN+rVV10": [5.1, 6.7, 7.7, 8.5], "rev-vdW-DF2": [5.6, 7.1, 8.1, 8.9], "optB88-vdW": [5.8, 7.2, 8.2, 8.9], "spread": [0.7, 0.5, 0.5, 0.4]}}, "log10_reverse_rate_constant_per_second": {"r²SCAN+rVV10": [7.1, 8.3, 9.2, 9.8], "rev-vdW-DF2": [7.0, 8.2, 9.0, 9.7], "optB88-vdW": [7.4, 8.6, 9.4, 9.9], "spread": [0.4, 0.4, 0.4, 0.2]}, "log10_rate_of_first_reaching_its_product_per_site_per_second": {"r²SCAN+rVV10": [5.1, 6.7, 7.7, 8.5], "rev-vdW-DF2": [5.6, 7.1, 8.1, 8.9], "optB88-vdW": [5.8, 7.2, 8.2, 8.9], "spread": [0.7, 0.5, 0.5, 0.4]}, "log10_rate_per_site_per_second_if_it_were_the_only_reaction": {"r²SCAN+rVV10": [-2.1, -1.7, -1.4, -1.3], "rev-vdW-DF2": [-1.3, -1.1, -0.9, -0.8], "optB88-vdW": [-1.6, -1.3, -1.2, -1.0], "spread": [0.8, 0.6, 0.5, 0.5]}}, {"equation": "C₈H₁₇S* → C₈H₁₆ + SH*", "vibrations": "estimated", "over_its_transition_state": {"log10_prefactor_per_second_at_250_C": 13.4, "arrhenius_activation_energy_eV_at_250_C": {"r²SCAN+rVV10": 1.97, "rev-vdW-DF2": 1.84, "optB88-vdW": 1.86}, "log10_rate_constant_per_second": {"r²SCAN+rVV10": [-10.0, -5.6, -2.5, -0.3], "rev-vdW-DF2": [-8.5, -4.3, -1.5, 0.6], "optB88-vdW": [-8.8, -4.5, -1.7, 0.4], "spread": [1.5, 1.3, 1.0, 0.9]}}, "log10_reverse_rate_constant_per_second": {"r²SCAN+rVV10": [7.7, 8.8, 9.6, 10.1], "rev-vdW-DF2": [8.6, 9.5, 10.1, 10.6], "optB88-vdW": [8.2, 9.2, 9.9, 10.4], "spread": [0.9, 0.7, 0.5, 0.5]}, "desorption_of_its_by_product": {"log10_prefactor_per_second_at_250_C": 18.3, "arrhenius_activation_energy_eV_at_250_C": {"r²SCAN+rVV10": 0.76, "rev-vdW-DF2": 0.6, "optB88-vdW": 1.06}, "log10_rate_constant_per_second": {"r²SCAN+rVV10": [9.2, 11.0, 12.1, 12.9], "rev-vdW-DF2": [11.2, 12.5, "at once", "at once"], "optB88-vdW": [5.7, 8.1, 9.7, 10.9], "spread": [5.5, 4.4, null, null]}}, "log10_rate_per_site_per_second_if_it_were_the_only_reaction": {"r²SCAN+rVV10": [-10.1, -5.6, -2.5, -0.3], "rev-vdW-DF2": [-8.5, -4.3, -1.5, 0.6], "optB88-vdW": [-11.3, -5.6, -2.0, 0.3], "spread": [2.8, 1.3, 1.0, 0.9]}}]}, "notes_on_the_results": {"doubts": ["The layer is crowded, in that its weakest molecule gains 0.5 eV less than a lone one in r²SCAN+rVV10. Any one molecule's loss can relieve that, so a fast loss may only thin the layer.", "In C₈H₁₇S* → C₈H₁₇* + S* nothing was followed to the gas. Its products lie where the path ended, which may be far above their lowest places. So the molecule may decompose nearly as fast as it crosses that top."]}, "run_times": ["r²SCAN+rVV10 relaxation, with the learned potential PET-MAD choosing the steps (322 atoms): 137 s on 32 vCPUs (AMD EPYC).", "r²SCAN+rVV10 single point, with a search for lower electronic states, 20 runs (322 atoms): 563 to 3,912 s each on 32 vCPUs (AMD EPYC, Intel Xeon).", "search for the step's paths with the learned potential PET-MAD and D3(BJ), 2 runs (322 atoms): 3,305 to 18,414 s each on 32 vCPUs (AMD EPYC, Intel Xeon).", "r²SCAN+rVV10 search for saddles and their ends in the DFT code, with the learned potential PET-MAD choosing the steps, 4 runs (322 atoms): 1,991 to 40,771 s each on 32 vCPUs (AMD EPYC, Intel Xeon).", "rev-vdW-DF2 single point, with a search for lower electronic states (322 atoms): 481 s on 32 vCPUs (AMD EPYC).", "optB88-vdW single point, with a search for lower electronic states (322 atoms): 510 s on 32 vCPUs (AMD EPYC).", "RPBE single point, with a search for lower electronic states (322 atoms): 659 s on 32 vCPUs (AMD EPYC).", "rev-vdW-DF2 single points on 3 structures in the DFT code, with a search for lower electronic states (322 atoms): 2,829 s on 32 vCPUs (Intel Xeon).", "optB88-vdW single points on 3 structures in the DFT code, with a search for lower electronic states (322 atoms): 2,186 s on 32 vCPUs (AMD EPYC).", "RPBE single points on 3 structures in the DFT code, with a search for lower electronic states (322 atoms): 2,312 s on 32 vCPUs (AMD EPYC).", "r²SCAN+rVV10 relaxation, with the learned potential PET-MAD choosing the steps (298 atoms): 2,616 s on 16 vCPUs (Intel Xeon).", "r²SCAN+rVV10 single point, with a search for lower electronic states (298 atoms): 6,037 s on 16 vCPUs (Intel Xeon).", "r²SCAN+rVV10 relaxation of a molecule in the DFT code, with the learned potential PET-MAD choosing the steps (24 atoms): 55 s on 8 vCPUs (AMD EPYC).", "r²SCAN+rVV10 single point of a molecule in the DFT code, with a search for lower electronic states (24 atoms): 76 s on 8 vCPUs (AMD EPYC).", "rev-vdW-DF2 single point of a molecule in the DFT code, with a search for lower electronic states (24 atoms): 47 s on 8 vCPUs (Intel Xeon).", "optB88-vdW single point of a molecule in the DFT code, with a search for lower electronic states (24 atoms): 51 s on 8 vCPUs (Intel Xeon).", "RPBE single point of a molecule in the DFT code, with a search for lower electronic states (24 atoms): 27 s on 8 vCPUs (Intel Xeon).", "rev-vdW-DF2 single points on 4 structures in the DFT code, with a search for lower electronic states (322 atoms): 4,464 s on 32 vCPUs (Intel Xeon).", "optB88-vdW single points on 4 structures in the DFT code, with a search for lower electronic states (322 atoms): 2,647 s on 32 vCPUs (AMD EPYC).", "RPBE single points on 4 structures in the DFT code, with a search for lower electronic states (322 atoms): 5,235 s on 32 vCPUs (Intel Xeon).", "r²SCAN+rVV10 force constants by finite differences in the DFT code, 2 runs (322 atoms): 1,007 to 7,500 s each on 32 vCPUs (AMD EPYC, Intel Xeon)."]}